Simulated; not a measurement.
{"formula": "AgVAsO6", "space_group": "C2/c", "property": "lattice thermal conductivity", "of": {"temperature_K": 300}, "method": {"name": "the phonons' Boltzmann equation with three-phonon, four-phonon and isotope scattering but none by spins, and wave-like tunnelling between branches, on forces from r²SCAN", "program": "The DFT code, phono3py 4.13 and FourPhonon 1.3, with our own scripts for the force constants", "known_error": "In our test of r²SCAN near 300 K on 44 crystals that are bonded in three dimensions, it lay typically 13% above single crystals' measured values and 50% above polycrystals', and one in ten was off by a factor of 2. None of those was a metal or a magnet, or held hydrogen."}, "notes": ["The crystal is taken as perfectly ordered, and any mixing of its elements on one kind of site, as in a solid solution, would usually lower the conductivity, and greatly if their masses differ widely.", "The conductivity is a mean over directions, for the perfect lattice as it is at 0 K, whether or not that survives to this temperature.", "The force constants were fitted to the forces in 40 randomly displaced supercells, with Born charges found by perturbation theory with PBEsol+U, on the crystal as relaxed in that, with a U of 5 eV on Ag and 2.4 eV on V.", "The forces are those of the antiferromagnetic state that was calculated, at 0 K. Heat that the spins carry is left out, and so is their scattering of phonons. That scattering would lower the lattice's part, above all where the spins are disordered. In our test at 300 K, MnF₂, MnO and MnTe, and NiO and Fe₂O₃ with a U, came out at 0.7 to 1.4 times their measured conductivities, but Cr₂O₃ at 3.4 times.", "The strongest bonds set the cubic forces' share, which says little of a loosely held atom.", "The carriers' medians are weighted by the heat that each mode carries, and that of the free path needn't be the product of the other two. These medians follow whichever modes still carry the heat, so more scattering can raise them.", "The carriers' speed along a direction is only its part that way, and the figures that name no direction are of the mean.", "Branches are counted from the lowest at each wavevector.", "The phonons' mesh has 450 wavevectors, and a listed mode's share of the heat is that of all its equivalent wavevectors together. The modes nearest Γ also stand for the longer waves that the mesh misses, so their shares, and those of the lowest frequencies, depend on the mesh.", "Tunnelling between branches is in the conductivity, and is left out of the shares of the heat and of the medians.", "An element's sites are numbered in the order in which the structure lists them.", "The heat capacity and the diffusivity too are the vibrations' alone.", "Wavevectors q are in the reciprocal axes of the conventional cell.", "The remaining notes are on the crystal's structure and ground state.", "r²SCAN can choose the wrong magnetic order, or give one to a crystal that really has none."], "caution": "The crystal's structure or ground state is in some doubt; see the notes after the results.", "structure": {"cell": {"a": 4.804, "b": 8.804, "c": 9.534, "beta": 92.13}, "sites": [["Ag", "4a", 0, 0, 0], ["V", "4e", 0, 0.3034, 0.25], ["As", "4e", 0, 0.631, 0.25], ["O", "8f", 0.1431, 0.4723, 0.3527], ["O", "8f", 0.1983, 0.2308, 0.8535], ["O", "8f", 0.1999, 0.156, 0.3621]], "relaxed_in": "r²SCAN", "starting_structure": "a calculated one from the Alexandria database"}, "values": {"conductivity_W_per_m_K": 6.3, "conductivity_by_axis_W_per_m_K": {"a": 8.1, "b": 6.8, "c": 3.8}, "principal_conductivities_W_per_m_K": [3.7, 6.8, 8.3], "isotopically_pure_conductivity_W_per_m_K": 6.3, "conductivity_in_100_nm_grains_W_per_m_K": 4.4, "conductivity_by_axis_within_one_100_nm_grain_W_per_m_K": {"a": 5.7, "b": 4.8, "c": 2.7}, "frequency_below_which_heat_is_carried_in_100_nm_grains_cm-1": {"50%": 82, "90%": 205}, "percent_of_heat_by_the_lowest_three_branches_in_100_nm_grains": 51, "lattice_thermal_diffusivity_mm2_per_s": 2.3, "isochoric_heat_capacity_MJ_per_m3_K": 2.7, "heat_carriers": {"median_free_path_nm": 32, "median_speed_km_per_s": 2.8, "median_lifetime_ps": 12, "percent_of_heat_capacity_that_carries_half_the_heat": 1.1}, "heat_carriers_along_the_best_direction": {"median_speed_km_per_s": 2.3, "median_lifetime_ps": 11, "percent_of_heat_capacity_that_carries_half_the_heat": 0.72}, "heat_carriers_along_the_worst_direction": {"median_speed_km_per_s": 1.6, "median_lifetime_ps": 13, "percent_of_heat_capacity_that_carries_half_the_heat": 0.57}, "frequency_below_which_heat_is_carried_cm-1": {"50%": 64, "90%": 174}, "percent_of_heat_by_frequency_cm-1": {"0 to 25": 5, "25 to 50": 28, "50 to 75": 26, "75 to 100": 12, "100 to 125": 8, "125 to 150": 7, "150 to 175": 4, "175 to 200": 2, "200 to 225": 2, "225 to 250": 1, "over 250": 5}, "percent_of_heat_by_branch": {"1": 20, "2": 24, "3": 19, "4": 5, "5": 4, "6": 3, "7 to 54": 26}, "modes_that_carry_the_most_heat": [{"branch": 3, "at": "q = (0, 1/5, 0)", "equivalent_wavevectors": 2, "frequency_cm-1": 48, "speed_km_per_s": 5.9, "lifetime_ps": 35, "percent_of_heat": 3.7}, {"branch": 2, "at": "q = (1/9, 0, 0)", "equivalent_wavevectors": 2, "frequency_cm-1": 27, "speed_km_per_s": 3.5, "lifetime_ps": 80, "percent_of_heat": 3.0}, {"branch": 3, "at": "q = (1/9, 0, 0)", "equivalent_wavevectors": 2, "frequency_cm-1": 56, "speed_km_per_s": 6.6, "lifetime_ps": 19, "percent_of_heat": 2.6}, {"branch": 3, "at": "q = (1/9, 1/5, 0)", "equivalent_wavevectors": 4, "frequency_cm-1": 70, "speed_km_per_s": 5.2, "lifetime_ps": 16, "percent_of_heat": 2.1}, {"branch": 2, "at": "q = (0, 1/5, 1/5)", "equivalent_wavevectors": 4, "frequency_cm-1": 33, "speed_km_per_s": 3.3, "lifetime_ps": 38, "percent_of_heat": 2.1}, {"branch": 3, "at": "q = (0, 1/5, 1/5)", "equivalent_wavevectors": 4, "frequency_cm-1": 52, "speed_km_per_s": 5.0, "lifetime_ps": 16, "percent_of_heat": 2.0}, {"branch": 2, "at": "q = (0, 1/5, 0)", "equivalent_wavevectors": 2, "frequency_cm-1": 24, "speed_km_per_s": 3.1, "lifetime_ps": 64, "percent_of_heat": 1.9}, {"branch": 1, "at": "q = (1/9, 0, 1/5)", "equivalent_wavevectors": 2, "frequency_cm-1": 32, "speed_km_per_s": 3.1, "lifetime_ps": 80, "percent_of_heat": 1.9}], "heat_capacity_weighted_anharmonic_linewidth_percent_of_frequency": 2.5, "cubic_forces_at_classical_thermal_displacements_percent_of_harmonic": 14, "four_phonon_percent_of_heat_carrying_phonons_scattering": 8, "tunnelling_percent_of_conductivity": 6}, "ground_state": {"method": "r²SCAN", "program": "dft", "energy_above_hull_meV_per_atom": 73, "magnetic_order": "antiferromagnetic", "kind_of_order_is_decided_in_this_method": false}, "notes_on_the_results": {"notes": ["The direction of the lowest principal value lies 8° from c.", "The conductivity would be 9% higher without four-phonon scattering, and 2% lower in the relaxation-time approximation.", "Our own correction for the longest sound waves, which phono3py's mesh samples poorly, gives 13% of the conductivity.", "The grains' walls are taken to scatter every phonon. The conductivity in grains includes 0.39 W/(m K) of tunnelling, which was calculated again with the walls' scattering added to the modes' widths. The values by axis within one grain include tunnelling.", "Tunnelling isn't calculated again for the mean values without four-phonon scattering and with one isotope of each element, but is held at 0.39 W/(m K).", "By the fitted force constants, the lowest optical mode at Γ is 65 cm⁻¹, moving the atoms mostly along c, with 43% of its kinetic energy on As, 39% on V and 14% on Ag; and the lowest mode of the waves that double the cell, at q = (0, 0, 1/2), is 36 cm⁻¹, with 33% of its kinetic energy on O (12% on O2 and 11% on O1), 26% on As, 23% on Ag and 19% on V. Under 40 cm⁻¹ the fit can be off by tens of cm⁻¹, and can hide a weak instability. A mode can be low because its atoms are heavy, so these shares needn't show which atom is held most loosely.", "A separate calculation of its harmonic spectrum, by frozen waves, found no imaginary mode at its own wavevectors.", "The remaining notes are on the crystal's structure and ground state.", "The crystal's relaxation began in space group P-31c with 18 atoms in the primitive cell, and didn't keep that symmetry.", "The magnetic order is undecided, since the states that were compared may fill their orbitals differently.", "Against the structure on which the magnetic orders were first compared, the lowest one's relaxation strains the crystal by up to 3.3% and shifts atoms by up to 0.36 Å.", "Without a U, the gap in r²SCAN of a compound with moments on an open d shell can be several times too narrow."]}, "run_times": {"this_property": ["Drawing of randomly displaced supercells: 4 s on 4 vCPUs (AMD EPYC).", "r²SCAN single point, 44 runs (spin-polarised): from 70 s (108 atoms, 18 k-points) to 21 min (180 atoms, 32 k-points) on 16 vCPUs, summing to 3.2 h.", "PBEsol+U single point, 2 runs (36 atoms, 24 k-points, spin-polarised): 51 to 81 s each on 4 vCPUs (Intel Xeon).", "PBEsol+U single point, 2 runs (36 atoms, spin-polarised): 30 s (128 k-points) and 56 s (96 k-points) on 16 vCPUs.", "PBEsol+U search for the lowest filling of the orbitals (36 atoms, 12 k-points, spin-polarised, light settings): 29 s on 4 vCPUs (Intel Xeon).", "PBEsol+U relaxation (36 atoms, 54 k-points, spin-polarised, 7 steps): 76 s on 16 vCPUs (Intel Xeon).", "PBEsol+U single point with band energies, 3 runs (36 atoms, 96 k-points, spin-polarised): from 38 s (bands at 86 k-points) to 61 s (bands at 10 k-points) on 16 vCPUs, summing to 2.6 min.", "PBEsol+U DFPT permittivity and Born charges with their ground state (36 atoms, 96 k-points, further k-points of its own for the field's response, spin-polarised): 8.8 min on 16 vCPUs (Intel Xeon).", "phono3py and FourPhonon, phonon Boltzmann transport with three-phonon scattering and randomly sampled four-phonon processes, after a fit of force constants to given forces (18 atoms, 450 three-phonon q-points): 5.7 min on 16 vCPUs (Intel Xeon).", "Together these used 57 vCPU-hours."]}}